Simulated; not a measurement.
{"formula": "NiF2", "space_group": "P4_2/mnm", "property": "band gap", "method": {"name": "HSE06, without phonons or spin–orbit coupling", "program": "dft", "known_error": "In our tests on 44 magnetic insulators of 3d metals, HSE06 missed the measured gap, mostly an edge of absorption, by 0.7 eV on average, and was usually too wide."}, "notes": ["Excitations within a partly filled d shell can absorb light far below this gap.", "The remaining notes are on the crystal's structure and ground state.", "r²SCAN+U can choose the wrong magnetic order, or give one to a crystal that really has none."], "structure": {"cell": {"a": 4.663, "c": 3.073}, "sites": [["Ni", "2a", 0, 0, 0], ["F", "4f", 0.303, 0.303, 0]], "relaxed_in": "r²SCAN+U (U = 2.4 eV on Ni)", "starting_structure": "a calculated one from the Materials Project"}, "values": {"band_gap_eV": 5.98, "gap_type": "direct", "valence_top_at": "M", "conduction_bottom_at": "M", "least_direct_gap_eV": 5.98, "sizes_of_the_largest_moments_within_atomic_spheres_μB": {"Ni": 1.76}}, "measured": ["Measured: band gap 9.0 eV.", "Measured: ordered moment 2 μB (tetragonal, for Ni, 23 K).", "Measured: ordered moment 2 μB (rutile, for Ni)."], "ground_state": {"method": "r²SCAN+U", "program": "dft", "energy_above_hull_meV_per_atom": 0, "band_gap_eV": 4.77, "magnetic_order": "antiferromagnetic"}, "notes_on_the_results": {"notes": ["The remaining notes are on the crystal's structure and ground state.", "The crystal's relaxation began in space group Pnnm with 6 atoms in the primitive cell, and ended within 0.03 Å of the higher symmetry of space group P4_2/mnm."]}, "run_times": {"this_property": ["HSE06 single point with band energies (6 atoms, 64 k-points, bands at 3 k-points, spin-polarised): 13 s on 16 vCPUs (AMD EPYC)."]}}